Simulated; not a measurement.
{"formula": "Ga7Te10", "space_group": "R32", "property": "surface energy and band edges", "of": {"face": "(0 1 -1 2)", "termination": "Ga, with Ga at 0.25 Å and Te at 0.34 Å beneath it as cut"}, "method": {"name": "r²SCAN+rVV10 on a slab, with HSE06 for the band edges that are marked so", "program": "dft", "known_error": "In our tests on ten faces, ionisation energies were on average 0.4 eV off in HSE06 and 0.8 in r²SCAN, and up to 1.1 and 1.7 too low (MgO), and seven faces' affinities 0.3 and 0.4 eV off on average, and up to 0.9 and 1.2; the surface energy is untested."}, "notes": ["The cut parts a slightly buckled plane of atoms, and a face that ends in the whole plane can have very different values.", "The cut breaks 8.2 Ga–Te (2.56 to 2.67 Å) bonds per nm², for the two new faces together.", "The slab is bare and stoichiometric. A learned potential (PET-OMat) chose its cut and starting positions, from which r²SCAN+rVV10 relaxed it, with its middle held. A reconstruction may have been missed.", "The values leave out spin–orbit coupling.", "The remaining notes are on the crystal's structure and ground state.", "Without spin–orbit coupling, a narrow gap in r²SCAN+rVV10 of a compound of Sb, Te, Hg or Tl can be too wide as well as too narrow."], "caution": "Some of these results are doubtful; see the notes after them.", "values": {"surface_energy_J_per_m2": 0.57, "ionisation_energy_eV": 5.12, "electron_affinity_eV": 3.97, "ionisation_energy_hse06_eV": 5.34, "electron_affinity_hse06_eV": 3.76, "gap_at_face_eV": 1.15, "tensile_surface_stress_averaged_over_directions_N_per_m": 0.2, "outer_atoms_move_out_from_slab_middle_A": {"Ga": -0.68}}, "structure": {"cell": {"a": 14.389, "c": 17.886}, "sites": [["Ga", "6c", 0, 0, 0.069], ["Ga", "18f", 0.0042, 0.4166, 0.7488], ["Ga", "18f", 0.0787, 0.1929, 0.2691], ["Te", "6c", 0, 0, 0.332], ["Te", "9d", 0.5872, 0, 0], ["Te", "9e", 0.1717, 0, 0.5], ["Te", "18f", 0.0316, 0.4665, 0.3954], ["Te", "18f", 0.0532, 0.8621, 0.1279]], "relaxed_in": "r²SCAN+rVV10", "starting_structure": "a measured one from the Crystallography Open Database", "slab": {"atoms": 102, "thickness_A": 21.8, "surface_cell": {"a": 10.23, "b": 14.39, "gamma": 90.0}}}, "ground_state": {"method": "r²SCAN+rVV10", "program": "dft", "energy_above_hull_meV_per_atom": 0, "magnetic_order": "none"}, "notes_on_the_results": {"notes": ["Relaxing forms new Ga–Te bonds of 2.51 Å in place of severed ones.", "It moves Ga atoms by up to 2.3 Å, so the values are of a face that has rearranged, and may no longer end as it was cut.", "Another cut of this face gives 0.56 J/m², as the mean of its two sides.", "Another cut of this face, which the learned potential puts about as low or lower, wasn't calculated to the end or failed a check."]}, "run_times": {"this_property": ["The learned potential PET-OMat, first guess at the structure, which DFT may not use (34 atoms): 12 s on 4 vCPUs (AMD EPYC).", "The learned potential PET-OMat, screening and relaxations of candidate slabs, 4 runs: from 69 s (at most 128 atoms, 1 face) to 5.1 min (at most 128 atoms, 10 faces) on 16 vCPUs (AMD EPYC), summing to 12 min.", "r²SCAN+rVV10 single point, 27 runs: from 20 s (34 atoms, 16 k-points) to 12 min (102 atoms, 36 k-points, cell with vacuum) on 16 vCPUs (AMD EPYC), summing to 1.8 h.", "r²SCAN+rVV10 single point, 3 runs: from 44 s (34 atoms, 12 k-points) to 3.8 min (68 atoms, 6 k-points, cell with vacuum) on 4 vCPUs, summing to 6.4 min.", "r²SCAN+rVV10 relaxation in a fixed cell, 12 runs (cell with vacuum): from 2.2 min (68 atoms, 4 k-points, 8 steps) to 8.8 min (102 atoms, 6 k-points, 9 steps) on 16 vCPUs, summing to 60 min.", "r²SCAN+rVV10 single point with band energies, 4 runs: from 23 s (34 atoms, 3×3×3 k-mesh, bands at 1 k-point) to 14 min (102 atoms, 24 k-points, bands at 14 k-points, cell with vacuum) on 16 vCPUs (AMD EPYC), summing to 24 min.", "r²SCAN+rVV10 single point with band energies (34 atoms, 2×2×2 k-mesh, bands at 1 k-point): 21 s on 4 vCPUs (AMD EPYC).", "HSE06 single point with band energies (34 atoms, 2×2×2 k-mesh, bands at 2 k-points): 2.7 min on 32 vCPUs (AMD EPYC).", "HSE06 single point, 3 runs (68 atoms, cell with vacuum): from 80 min (2 k-points) to 4.5 h (4 k-points) on 32 vCPUs (Intel Xeon), summing to 8.7 h.", "Together these used 335 vCPU-hours.", "These runs were for 6 cuts of its faces together."]}}